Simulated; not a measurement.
{"formula": "Li4Rh2TlIn", "space_group": "P-4m2", "property": "plasma frequency and Fermi velocity", "method": {"name": "r²SCAN", "program": "The DFT code and BoltzTraP2 26.3.1", "known_error": "In our tests on 28 metals, its plasma frequencies missed the measured ones by 13% in the median and were mostly too high, most of all in the magnets Fe and FeSn, at 1.7 and 2.6 times the measured."}, "notes": ["BoltzTraP2 interpolated the bands from 6930 irreducible k-points. The sums over the Fermi surface are at 300 K, without spin–orbit coupling. The plasma frequency is Drude's, unscreened. All electrons are taken to have one mean free path λ, which isn't calculated. Correlations that make electrons heavier are left out."], "structure": {"cell": {"a": 4.457, "c": 6.292}, "sites": [["Li", "1a", 0, 0, 0], ["Li", "1c", 0.5, 0.5, 0.5], ["Li", "2g", 0, 0.5, 0.2502], ["Rh", "2g", 0, 0.5, 0.7429], ["Tl", "1b", 0.5, 0.5, 0], ["In", "1d", 0, 0, 0.5]], "relaxed_in": "r²SCAN", "starting_structure": "a calculated one from the Open Quantum Materials Database"}, "values": {"plasma_frequency_eV": 5.86, "rms_fermi_velocity_1e5_m_per_s": 7.73, "resistivity_times_mean_free_path_1e-16_ohm_m2": 11.4, "lowest_plasma_frequency_eV": 5.79, "highest_plasma_frequency_eV": 5.89, "resistivity_times_mean_free_path_along_best_axis_1e-16_ohm_m2": 11.2, "resistivity_times_mean_free_path_along_worst_axis_1e-16_ohm_m2": 11.8}, "ground_state": {"method": "r²SCAN", "program": "dft", "energy_above_hull_meV_per_atom": 9, "magnetic_order": "none"}, "notes_on_the_results": {"notes": ["The plasma frequency is 5.89 eV in the ab plane and 5.79 along c, with a root mean square of 5.86. On their own k-mesh, these sums have 0.34 states per eV and atom at the Fermi level.", "The resistivity times λ is 11.2 × 10⁻¹⁶ Ω m² in the ab plane and 11.8 along c, with a harmonic mean of 11.4."]}, "run_times": {"this_property": ["r²SCAN single point with band energies, 2 runs (8 atoms, 392 k-points): 26 s (bands at 72 k-points) and 27 s (bands at 168 k-points) on 4 vCPUs (Intel Xeon).", "r²SCAN single point with band energies, 13 runs (8 atoms, 392 k-points): from 8 s (bands at 396 k-points) to 47 s (bands at 990 k-points) on 16 vCPUs (Intel Xeon), summing to 5.5 min.", "BoltzTraP2, band interpolation and Boltzmann transport, 5 runs (8 atoms, 6 bands): from 10 s (72 irreducible k-points) to 53 s (2,520 irreducible k-points) on 4 vCPUs (AMD EPYC), summing to 1.7 min.", "BoltzTraP2, band interpolation and Boltzmann transport (8 atoms, 6 bands, 6,930 irreducible k-points): 4.1 min on 32 vCPUs (Intel Xeon).", "Together these used 3.8 vCPU-hours."]}}